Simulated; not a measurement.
{"formula": "Ag", "space_group": "P6_3/mmc", "property": "electric field gradients and quadrupole couplings", "method": {"name": "r²SCAN", "program": "dft", "known_error": "In our tests on 74 crystals, 83 quadrupole couplings of various elements lay typically 10% from the measured ones, and within 25% four times in five, though small ones can be far off."}, "notes": ["The gradients are for atoms at rest. Vzz is the tensor's principal value of largest size. A site's number counts its element's sites in the structure's order."], "values": {"sites": {"Ag1": {"Vzz_1e21_V_per_m2": -0.16, "asymmetry": 0.0, "Vzz_axis": "along c"}, "Ag2": {"Vzz_1e21_V_per_m2": 0.02}}}, "structure": {"cell": {"a": 2.9, "c": 9.504}, "sites": [["Ag", "2a", 0, 0, 0], ["Ag", "2c", "1/3", "2/3", 0.25]], "relaxed_in": "r²SCAN", "starting_structure": "a calculated one from the Materials Project"}, "ground_state": {"method": "r²SCAN", "program": "dft", "energy_above_hull_meV_per_atom": 0, "magnetic_order": "none"}, "notes_on_the_results": {"notes": ["At Ag1, a coarser mesh of k-points changes the gradient by 19%.", "At Ag2, a coarser mesh of k-points changes the gradient by 111%.", "By Löwdin's projections, Ag1's d orbitals hold 9.89 electrons, and dxy + dx²−y² − (dxz + dyz)/2 − dz² is 0.00, with z along the axis of Vzz; Ag2's d orbitals hold 9.89 electrons, and dxy + dx²−y² − (dxz + dyz)/2 − dz² is 0.00, with z along the axis of Vzz. These counts move charge from anions to cations, so they compare only between sites with like neighbours, and to about 0.03 electron. A positive imbalance makes Vzz more positive, but uneven p orbitals, which aren't counted, often outweigh it.", "At Ag2 the asymmetry comes out as 0.00, with Vzz along c. Only Vzz is given as a value, and it shows only that the gradient is near zero, since in a metal so small a one may be mostly the k-mesh's noise."]}, "run_times": {"this_property": ["r²SCAN single point with electric field gradients (4 atoms, 17,328 k-points): 10 s on 16 vCPUs (AMD EPYC).", "r²SCAN single point with electric field gradients (4 atoms, 7,056 k-points): 11 s on 4 vCPUs (AMD EPYC).", "r²SCAN single point (4 atoms, 3,703 k-points): 11 s on 4 vCPUs (AMD EPYC).", "Together these used 4.1 vCPU-minutes."]}}